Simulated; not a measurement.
{"material": "amorphous SiO₂/largely crystalline HfO₂ with an oxide layer of 75% Na and 25% Ga", "family": "dipole layers between amorphous silica and largely crystalline hafnia", "design": {"dopant": "Ga", "codopant": "Na", "share": 75}, "added_cations_1e14_per_cm2": {"Ga": 1.81, "Na": 5.44}, "method": "Learned potentials made this structure. NEP89 quenched the two films, and PET-MAD relaxed them, and then, with every mass set to 25 u, melted the middle of the stack at 5000 K, held it at 3200 K for 4.5 ps, cooled it to 1400 K in 9 ps and then to 100 K, and relaxed it. r²SCAN at 500 eV (PAW, Γ point, dipole correction) then relaxed it for up to 12 steps, towards 0.12 eV/Å. Atoms tagged 0 stayed where the potentials put them, and those tagged 2 moved as one body. The undoped stacks' and crystalline oxides' values were calculated beforehand in the DFT code, with the same PAW files. A threshold shift is the vacuum step of a blank, which is the same stack with a layer of HfO₂, less this stack's.", "check_against_measurements": "This method missed its check: for six elements, differences between mean shifts were 0.32 V off, where 0.25 was allowed and predicting no change gives 0.44. That supports a large change's direction, and not its size. The other quantities are unchecked. No measured shift was compared for Ga. No measured shift was compared for Na.", "limits": "There is no silicon channel, gate metal or fixed charge, and the layer was put at the interface by hand. The potentials have no explicit long-range electrostatics. PET-MAD's energies favour large dipoles more than r²SCAN's do, so it probably exaggerates differences between layers. The slab's free faces can set its gap. The melt's height is fixed by an assumed volume for each oxide, which the added thickness mostly repeats.", "note": "This is one small glass. Its step scatters from glass to glass by 0.6 to 1.2 V, depending on the layer, so only the mean of many is a prediction. A state's shares are as the DFT code divides it among the atoms, and another division would give other shares.", "zero_of_the_shifts": "The blank only adds HfO₂ to HfO₂, which should shift nothing, yet its vacuum step lies 0.26 ± 0.05 V from that of the stack with no layer, for an unknown cause. So the zero of these shifts is unsure by about that much, and those from the blank were mostly more negative than the measured ones.", "threshold_shift_of_all_cells_V": {"mean": -1.174, "standard_error": 0.081, "cells": 125, "mean_from_the_stack_with_no_layer": -0.91}, "r2SCAN": {"vacuum_step_hafnia_less_silica_eV": -0.013, "slab_gap_eV": 3.8, "highest_filled_state_shares": {"Si": 0.0, "O": 0.94, "Hf": 0.05, "Na": 0.01, "Ga": 0.0}, "lowest_empty_state_shares": {"Si": 0.23, "O": 0.65, "Hf": 0.03, "Na": 0.07, "Ga": 0.02}, "threshold_shift_V": -1.228, "largest_force_left_eV_per_angstrom": 0.231, "dopants": {"Ga": {"effective_coordination_number": 3.94, "oxygen_bond_angstrom": 1.829, "share_of_its_oxygens_on_Si": 0.62, "share_of_its_oxygens_on_Hf": 0.75}, "Na": {"effective_coordination_number": 3.56, "oxygen_bond_angstrom": 2.309, "share_of_its_oxygens_on_Si": 0.56, "share_of_its_oxygens_on_Hf": 0.61}}, "Si_O_Si_bridges": 42, "oxygens_on_one_Si": 12, "O_O_bonds": 0}, "structure_from_the_learned_potentials": {"cell_angstrom": [10.5, 10.5, 28.0], "elements": "Si Si O O O O Si Si O Si Si Si O O Si O O O O O Si Si Si O Si Si O O Si Si O Si O O O O O Si Si O O O O O O O O O O O Si O Si O O O Si O O O Si O O O O O O O O Si Si O O O O O Hf Hf Hf O O O Hf O O O O O Hf O Hf O Hf O O O O Hf O O Hf O Hf Hf Hf O O Hf Hf O Hf O O O O O Hf O O O O O Hf Hf Hf O Hf O Hf O O O O O O Hf O O O O O Hf O Hf O O O Na Na Na Na O Ga Ga O Na Na O", "tags": "11101110100010000010101010011111000100001110011001001010010111100110010111211111121212222121212112221222111211222212111221212112221111222222112111111111111111", "positions_angstrom": [[2.959, 8.963, 12.74], [8.149, 1.006, 9.057], [2.15, 5.792, 9.518], [2.651, 1.291, 7.102], [1.513, 9.441, 13.349], [9.372, 9.15, 14.038], [5.954, 6.042, 14.273], [8.625, 1.405, 5.993], [0.252, 7.119, 12.889], [2.862, 2.906, 7.033], [1.826, 6.92, 8.386], [10.411, 3.842, 5.943], [4.578, 5.516, 15.034], [6.499, 3.457, 7.266], [7.624, 4.631, 7.31], [4.256, 3.054, 6.111], [7.015, 5.874, 6.486], [8.949, 10.359, 5.57], [5.687, 5.5, 12.768], [7.37, 8.236, 5.444], [0.141, 0.441, 10.916], [3.783, 0.12, 7.14], [2.792, 4.325, 9.89], [3.461, 9.398, 6.109], [0.045, 8.765, 13.097], [7.291, 8.768, 8.651], [8.755, 1.414, 7.636], [8.167, 3.067, 13.861], [0.333, 3.452, 11.595], [8.002, 3.868, 10.104], [0.174, 1.811, 11.848], [5.456, 4.186, 11.848], [2.096, 7.242, 5.239], [6.136, 8.044, 7.761], [7.091, 1.838, 5.507], [9.94, 5.457, 14.854], [9.135, 4.276, 6.856], [0.604, 6.722, 5.727], [6.324, 7.329, 6.297], [3.176, 3.6, 8.491], [1.61, 3.501, 10.591], [10.325, 9.478, 11.584], [7.587, 2.351, 9.75], [7.843, 4.937, 8.874], [9.776, 2.42, 5.361], [7.516, 8.008, 10.012], [1.63, 8.34, 9.192], [1.421, 3.504, 6.526], [3.222, 7.095, 7.562], [9.459, 3.963, 10.825], [3.409, 7.758, 6.084], [8.639, 8.682, 7.692], [6.723, 2.26, 13.833], [4.869, 7.239, 5.575], [5.72, 7.608, 14.252], [10.0, 7.893, 5.462], [8.78, 8.806, 6.043], [1.515, 0.326, 10.024], [7.026, 10.352, 8.898], [6.768, 4.419, 10.954], [0.625, 5.811, 13.851], [5.603, 2.84, 12.699], [3.9, 9.419, 13.979], [5.224, 0.85, 6.915], [3.758, 9.966, 8.601], [0.703, 4.476, 12.812], [4.131, 4.397, 10.876], [0.204, 5.249, 5.106], [0.657, 6.54, 7.344], [2.573, 9.626, 9.722], [5.748, 2.313, 6.394], [9.401, 0.529, 9.914], [3.061, 3.232, 16.049], [6.009, 2.458, 19.26], [7.767, 2.439, 22.888], [8.555, 0.995, 17.028], [7.262, 6.015, 17.468], [4.605, 4.199, 18.903], [4.743, 7.716, 18.713], [8.489, 7.473, 17.154], [3.215, 0.568, 17.164], [2.517, 5.944, 22.882], [9.725, 7.71, 18.727], [10.209, 2.442, 22.831], [3.107, 7.898, 16.668], [7.769, 5.938, 22.884], [2.51, 9.443, 22.886], [10.162, 7.695, 20.875], [8.913, 7.691, 22.461], [8.698, 2.506, 19.027], [6.326, 9.439, 21.361], [0.716, 0.643, 17.164], [8.914, 0.688, 22.463], [0.766, 5.939, 19.109], [7.44, 4.186, 21.072], [5.828, 7.425, 17.131], [8.685, 5.797, 18.987], [3.661, 0.69, 22.461], [4.913, 0.689, 20.877], [7.442, 0.687, 21.075], [1.994, 2.286, 17.452], [4.913, 7.688, 20.874], [3.661, 7.692, 22.458], [3.663, 4.191, 22.463], [9.777, 0.686, 18.695], [5.902, 9.383, 19.222], [0.843, 4.163, 17.227], [1.077, 5.944, 21.355], [3.702, 7.456, 14.79], [5.963, 5.938, 19.243], [6.327, 5.938, 21.36], [7.441, 7.69, 21.073], [4.913, 4.19, 20.878], [10.164, 0.69, 20.876], [0.814, 9.491, 19.23], [10.21, 5.943, 22.828], [1.719, 6.034, 17.215], [5.905, 0.822, 17.259], [3.481, 2.528, 18.805], [2.191, 7.695, 21.067], [2.192, 0.694, 21.07], [3.439, 9.295, 18.92], [6.326, 2.436, 21.361], [7.224, 2.354, 17.559], [1.074, 9.444, 21.356], [0.777, 2.432, 19.18], [4.66, 0.58, 18.737], [10.205, 9.444, 22.831], [1.078, 2.443, 21.358], [2.516, 2.443, 22.887], [8.438, 4.086, 16.945], [7.182, 5.572, 15.173], [8.816, 9.476, 18.936], [5.775, 4.18, 17.286], [4.952, 9.439, 22.829], [8.914, 4.188, 22.459], [4.958, 2.439, 22.835], [4.959, 5.943, 22.834], [7.762, 9.44, 22.894], [2.192, 4.192, 21.072], [3.433, 5.767, 18.29], [9.912, 4.164, 18.75], [10.164, 4.189, 20.873], [1.948, 9.461, 17.584], [1.857, 6.153, 14.93], [6.896, 0.708, 13.791], [0.68, 7.769, 17.262], [7.218, 9.111, 13.378], [9.128, 0.654, 14.883], [4.833, 0.5, 15.267], [9.695, 7.728, 10.243], [3.27, 9.339, 11.166], [8.591, 4.344, 15.089], [4.694, 3.822, 15.785], [6.015, 2.689, 15.255], [7.294, 9.422, 17.257], [5.901, 6.613, 10.311], [3.064, 7.354, 12.877]]}, "structure_after_r2SCAN": {"cell_angstrom": [10.5, 10.5, 28.0], "elements": "Si Si O O O O Si Si O Si Si Si O O Si O O O O O Si Si Si O Si Si O O Si Si O Si O O O O O Si Si O O O O O O O O O O O Si O Si O O O Si O O O Si O O O O O O O O Si Si O O O O O Hf Hf Hf O O O Hf O O O O O Hf O Hf O Hf O O O O Hf O O Hf O Hf Hf Hf O O Hf Hf O Hf O O O O O Hf O O O O O Hf Hf Hf O Hf O Hf O O O O O O Hf O O O O O Hf O Hf O O O Na Na Na Na O Ga Ga O Na Na O", "tags": "11101110100010000010101010011111000100001110011001001010010111100110010111211111121212222121212112221222111211222212111221212112221111222222112111111111111111", "positions_angstrom": [[2.774, 8.824, 12.717], [8.134, 1.016, 9.048], [2.033, 5.769, 9.492], [2.651, 1.291, 7.102], [1.298, 9.474, 12.927], [9.324, 9.235, 14.113], [5.391, 6.034, 14.045], [8.625, 1.405, 5.993], [-0.106, 7.144, 12.731], [2.862, 2.906, 7.033], [1.826, 6.92, 8.386], [10.411, 3.842, 5.943], [3.959, 5.434, 14.628], [6.499, 3.457, 7.266], [7.624, 4.631, 7.31], [4.256, 3.054, 6.111], [7.015, 5.874, 6.486], [8.949, 10.359, 5.57], [5.441, 5.54, 12.524], [7.37, 8.236, 5.444], [0.06, 0.406, 10.948], [3.783, 0.12, 7.14], [2.609, 4.285, 9.844], [3.461, 9.398, 6.109], [-0.204, 8.808, 12.969], [7.291, 8.768, 8.651], [8.755, 1.414, 7.636], [7.663, 2.946, 13.911], [0.158, 3.4, 11.563], [7.843, 3.835, 10.074], [0.095, 1.777, 11.9], [5.23, 4.157, 11.709], [2.096, 7.242, 5.239], [6.136, 8.044, 7.761], [7.091, 1.838, 5.507], [9.266, 5.48, 14.463], [9.135, 4.276, 6.856], [0.604, 6.722, 5.727], [6.324, 7.329, 6.297], [3.176, 3.6, 8.491], [1.372, 3.482, 10.476], [9.894, 9.503, 11.5], [7.456, 2.321, 9.692], [7.843, 4.937, 8.874], [9.776, 2.42, 5.361], [7.44, 7.997, 10.013], [1.655, 8.333, 9.19], [1.421, 3.504, 6.526], [3.222, 7.095, 7.562], [9.257, 3.898, 10.866], [3.409, 7.758, 6.084], [8.639, 8.682, 7.692], [6.222, 2.151, 13.792], [4.869, 7.239, 5.575], [5.275, 7.597, 14.114], [10.0, 7.893, 5.462], [8.78, 8.806, 6.043], [1.515, 0.215, 10.199], [7.026, 10.352, 8.898], [6.548, 4.339, 10.837], [0.143, 5.804, 13.71], [5.252, 2.828, 12.591], [3.429, 9.334, 14.133], [5.224, 0.85, 6.915], [3.758, 9.966, 8.601], [0.48, 4.468, 12.752], [3.874, 4.345, 10.848], [0.204, 5.249, 5.106], [0.657, 6.54, 7.344], [2.602, 9.58, 9.765], [5.748, 2.313, 6.394], [9.484, 0.712, 9.818], [2.297, 3.119, 15.793], [4.918, 2.472, 18.994], [6.622, 2.439, 22.625], [7.515, 0.98, 16.777], [6.256, 5.97, 17.246], [3.586, 4.18, 18.628], [3.602, 7.744, 18.448], [7.338, 7.538, 16.908], [2.16, 0.56, 16.928], [1.372, 5.943, 22.619], [8.627, 7.748, 18.468], [9.063, 2.442, 22.568], [2.135, 7.936, 16.635], [6.624, 5.937, 22.62], [1.365, 9.442, 22.622], [9.017, 7.694, 20.611], [7.768, 7.69, 22.198], [7.626, 2.501, 18.802], [5.181, 9.438, 21.098], [-0.329, 0.698, 16.873], [7.769, 0.688, 22.2], [-0.314, 5.917, 18.867], [6.294, 4.185, 20.808], [4.608, 7.279, 16.714], [7.63, 5.824, 18.737], [2.515, 0.69, 22.198], [3.767, 0.689, 20.613], [6.297, 0.686, 20.812], [0.988, 2.323, 17.16], [3.768, 7.688, 20.611], [2.515, 7.691, 22.195], [2.518, 4.191, 22.2], [8.711, 0.704, 18.439], [4.795, 9.34, 18.898], [-0.114, 4.169, 16.929], [-0.068, 5.943, 21.092], [3.276, 7.458, 14.989], [4.889, 5.984, 18.956], [5.182, 5.937, 21.097], [6.296, 7.69, 20.81], [3.767, 4.189, 20.615], [9.019, 0.69, 20.612], [-0.308, 9.525, 18.959], [9.064, 5.942, 22.565], [0.718, 6.073, 17.019], [4.841, 0.838, 17.043], [2.396, 2.551, 18.562], [1.045, 7.694, 20.804], [1.047, 0.693, 20.806], [2.312, 9.345, 18.758], [5.181, 2.436, 21.098], [6.195, 2.335, 17.303], [-0.071, 9.443, 21.093], [-0.291, 2.439, 18.89], [3.564, 0.594, 18.492], [9.06, 9.443, 22.567], [-0.068, 2.442, 21.095], [1.37, 2.442, 22.624], [7.573, 4.1, 16.788], [6.506, 5.486, 15.043], [7.719, 9.5, 18.69], [4.832, 4.2, 17.035], [3.806, 9.438, 22.565], [7.769, 4.187, 22.195], [3.812, 2.438, 22.572], [3.814, 5.942, 22.571], [6.617, 9.439, 22.63], [1.046, 4.192, 20.808], [2.385, 5.739, 18.085], [8.894, 4.152, 18.494], [9.018, 4.188, 20.61], [0.867, 9.486, 17.359], [1.219, 6.133, 14.913], [6.414, 0.608, 13.72], [-0.38, 7.776, 17.032], [7.049, 8.998, 13.874], [8.691, 0.758, 14.848], [3.701, 0.768, 15.115], [9.494, 7.405, 10.45], [3.349, 9.165, 11.172], [7.987, 4.364, 14.984], [3.903, 3.794, 15.452], [5.329, 2.634, 15.113], [6.213, 9.51, 17.004], [5.544, 7.164, 10.834], [2.772, 7.246, 12.944]]}, "run_times": ["melt and quench of 2 cells with the learned potential PET-MAD, 64 runs (158 atoms): 2,685 to 6,241 s each on 4 vCPUs (AMD EPYC, Intel Xeon).", "r²SCAN relaxation, 125 runs (158 atoms): 138 to 780 s each on 16 vCPUs (AMD EPYC, Intel Xeon).", "HSE06 single point, 4 runs (158 atoms): 514 to 1,085 s each on 16 vCPUs (AMD EPYC, Intel Xeon)."]}